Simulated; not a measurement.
{"material": "Be(0001) on OsB₂(110) (ruthenium diboride structure)", "family": "metal films on borides", "design": {"metal": "Be(0001)", "substrate": "OsB2(110)"}, "interface": "Be(0001) on OsB₂(110) (ruthenium diboride structure)", "metal_structure": "hcp", "model": "A clean film on a clean face, at 0 K. It is strained to a common cell with at least six of its atoms to a layer, and never to a smaller one or a multiple of that, even where the two lattices match, so it usually meets the face at many different sites. The work of adhesion is the work to part them, or twice the metal's surface energy if that is less. The contact angle follows from it by the Young–Dupré equation.", "method": "r²SCAN+rVV10 with PAW at 450 eV, in the DFT code. The learned potential PET-MAD searched for the face's reconstruction and the film's placing, and DFT relaxed the lowest that it found, with the ceramic's lower half held and the film's outer layers rigid. There is no dipole correction. Each material's crystal and surface energy, and an insulator's band edges, were calculated once beforehand, and aren't among this design's timed runs.", "check_against_measurements": {"summary": "The work of adhesion was compared with published wetting, mostly read at second hand (Samsonov 1973, Passerone 2006 and 2007, and others). Nearly all is of liquid drops, whose works were divided by 0.78, the median ratio of the liquids' measured tensions to the calculated surface energies. On 18 pairs, changes were 1.21 J/m² off, against 1.36 for predicting none. All 18 were calculated to wet fully, though 13 were measured at over 90°, perhaps on oxidised faces. Each value is then twice the metal's surface energy, whatever the substrate. With one disputed pair, Cu on TiB₂, the method is no better than predicting no change. The height is unchecked. Those pairs are all on TiB₂, ZrB₂ and HfB₂, so the other borides are unchecked, as are films of Sb, Bi and compounds.", "properties": {"work of adhesion": {"bar": "missed, with an error in a change of 1.21 J/m² where at most 0.45 was allowed, and 55% of signs right where 80% were needed", "least_change_taken_as_resolved": "1.3 J/m²"}}}, "work_of_adhesion_J_per_m2": 3.7, "work_to_part_J_per_m2": 3.7, "work_to_part_before_sides_relax_J_per_m2": 4.15, "work_to_part_by_PET_MAD_J_per_m2": 3.15, "given_back_as_sides_relax_J_per_m2": {"film": 0.17, "ceramic": 0.28}, "contact_angle_degrees": 31, "metal_surface_energy_J_per_m2": 1.99, "ceramic_surface_energy_mean_of_both_faces_J_per_m2": 2.48, "first_layer_above_highest_ceramic_atom_angstrom": 1.55, "first_layer_to_nearest_ceramic_atom": {"Be–B": {"least_angstrom": 1.87, "mean_angstrom": 2.02, "film_atoms": 15, "film_atoms_near_the_least": 14, "near_means_within_angstrom": 0.35}, "Be–Os": {"least_angstrom": 2.34, "mean_angstrom": 2.5, "film_atoms": 15, "film_atoms_near_the_least": 14, "near_means_within_angstrom": 0.35}}, "in_the_top_angstrom_of_a_cell_of_the_bare_face": "4 B and 2 Os", "area_angstrom2": 67.0, "film_principal_strains": [0.0408, -0.0299], "angle_as_laid_between_film_shortest_in_plane_bond_and_face_shortest_repeat_degrees": 9.6, "k_mesh": [4, 3, 1], "crystals": ["OsB₂ is indexed in Pmmn, with a = 2.871 Å, b = 4.674 Å, c = 4.071 Å, as DFT relaxed it. It started from the Crystallography Open Database's entry 1510804, which PET-MAD relaxed first."], "structure_relaxed_by_PET_MAD": {"cell_angstrom": [[-5.485, 4.071, 0.0], [-5.485, -8.143, 0.0], [0.0, 0.0, 26.302]], "elements": ["B", "B", "B", "B", "B", "B", "Os", "Os", "Os", "Os", "Os", "Os", "B", "B", "B", "B", "B", "B", "B", "B", "B", "B", "B", "B", "Os", "Os", "Os", "Os", "Os", "Os", "B", "B", "B", "B", "B", "B", "B", "B", "B", "B", "B", "B", "Os", "Os", "Os", "Os", "Os", "Os", "B", "B", "B", "B", "B", "B", "B", "B", "B", "B", "B", "B", "Os", "Os", "Os", "Os", "Os", "Os", "B", "B", "B", "B", "B", "B", "Be", "Be", "Be", "Be", "Be", "Be", "Be", "Be", "Be", "Be", "Be", "Be", "Be", "Be", "Be", "Be", "Be", "Be", "Be", "Be", "Be", "Be", "Be", "Be", "Be", "Be", "Be", "Be", "Be", "Be", "Be", "Be", "Be", "Be", "Be", "Be", "Be", "Be", "Be", "Be", "Be", "Be", "Be", "Be", "Be", "Be", "Be", "Be", "Be", "Be", "Be", "Be", "Be", "Be", "Be", "Be", "Be", "Be", "Be", "Be"], "positions_angstrom": [[-7.196, -2.596, 5.5], [-7.196, -6.668, 5.5], [-7.196, 1.475, 5.5], [-4.453, -5.548, 5.5], [-4.453, 2.595, 5.5], [-4.453, -1.476, 5.5], [-8.029, -0.624, 5.966], [-8.029, -4.695, 5.966], [-2.544, -0.624, 5.966], [-5.286, -7.52, 5.967], [-5.286, 0.622, 5.967], [-5.286, -3.449, 5.967], [-6.059, -1.456, 6.246], [-6.059, -5.528, 6.246], [-6.059, 2.615, 6.246], [-8.802, -2.616, 6.247], [-3.316, 1.455, 6.247], [-3.316, -2.616, 6.247], [-5.69, -2.594, 7.864], [-5.69, -6.666, 7.864], [-5.69, 1.477, 7.864], [-8.433, -1.477, 7.864], [-8.433, -5.548, 7.864], [-2.948, -1.477, 7.864], [-6.463, -0.621, 8.377], [-6.463, -4.693, 8.377], [-0.978, -0.621, 8.377], [-9.205, -3.449, 8.376], [-3.72, 0.622, 8.376], [-3.72, -3.449, 8.376], [-4.494, -5.542, 8.829], [-4.494, 2.6, 8.829], [-4.494, -1.471, 8.829], [-7.237, -2.6, 8.829], [-7.237, -6.672, 8.829], [-1.752, -2.6, 8.829], [-9.653, -2.598, 10.335], [-4.17, 1.47, 10.323], [-4.17, -2.604, 10.332], [-6.912, -1.47, 10.336], [-6.91, -5.54, 10.329], [-1.427, -1.472, 10.33], [-4.948, -4.709, 10.826], [-4.951, 3.435, 10.79], [-4.945, -0.64, 10.816], [-7.691, -3.432, 10.821], [-2.219, 0.63, 10.788], [-7.695, 0.629, 10.807], [-8.468, -1.468, 11.316], [-8.462, -5.547, 11.273], [-2.977, -1.476, 11.284], [-5.721, -2.599, 11.304], [-5.732, -6.671, 11.289], [-5.716, 1.469, 11.282], [-8.106, -2.561, 12.816], [-2.629, 1.501, 12.788], [-2.634, -2.59, 12.787], [-5.382, -5.582, 12.815], [-5.352, 2.571, 12.783], [-5.368, -1.5, 12.814], [-3.415, -4.688, 13.348], [-8.895, -4.633, 13.213], [-3.399, -0.604, 13.275], [-6.17, -3.49, 13.287], [-6.189, -7.578, 13.222], [-6.136, 0.607, 13.281], [-6.889, -1.459, 13.888], [-6.981, -5.574, 13.841], [-1.435, -1.532, 13.724], [-9.705, -2.637, 13.78], [-4.147, 1.524, 13.834], [-4.202, -2.574, 13.791], [-8.263, -3.282, 15.286], [-9.896, -1.744, 15.489], [-10.362, -3.907, 15.255], [-10.962, -6.298, 15.326], [-11.895, -0.532, 15.475], [-12.175, -2.632, 15.435], [-12.736, -4.719, 15.345], [-13.015, -6.97, 15.266], [-13.36, -9.194, 15.518], [-14.159, -1.444, 15.373], [-14.619, -3.552, 15.459], [-14.856, -5.65, 15.468], [-15.29, -7.758, 15.375], [-16.784, -4.401, 15.483], [-17.12, -6.52, 15.454], [-8.759, -2.038, 17.251], [-10.598, -0.643, 17.2], [-10.954, -2.806, 17.214], [-11.357, -4.989, 17.153], [-12.49, 0.671, 17.214], [-12.859, -1.472, 17.233], [-13.194, -3.623, 17.168], [-13.534, -5.8, 17.195], [-13.913, -7.97, 17.214], [-9.188, -4.216, 17.203], [-15.064, -2.298, 17.234], [-15.424, -4.467, 17.216], [-15.777, -6.628, 17.232], [-11.747, -7.186, 17.225], [-17.606, -5.293, 17.291], [-8.281, -3.23, 19.017], [-10.11, -1.873, 19.017], [-10.475, -4.044, 19.017], [-10.841, -6.215, 19.017], [-11.938, -0.516, 19.017], [-12.304, -2.687, 19.017], [-12.669, -4.858, 19.017], [-13.035, -7.03, 19.017], [-13.401, -9.201, 19.017], [-14.132, -1.33, 19.017], [-14.498, -3.501, 19.017], [-14.863, -5.672, 19.017], [-15.229, -7.844, 19.017], [-16.692, -4.315, 19.017], [-17.057, -6.487, 19.017], [-8.769, -2.054, 20.802], [-10.597, -0.696, 20.802], [-10.963, -2.868, 20.802], [-11.328, -5.039, 20.802], [-12.426, 0.661, 20.802], [-12.791, -1.511, 20.802], [-13.157, -3.682, 20.802], [-13.522, -5.853, 20.802], [-13.888, -8.025, 20.802], [-9.134, -4.225, 20.802], [-14.985, -2.325, 20.802], [-15.351, -4.496, 20.802], [-15.716, -6.668, 20.802], [-11.694, -7.21, 20.802], [-17.545, -5.311, 20.802]]}, "structure_relaxed_by_DFT": {"cell_angstrom": [[-5.485, 4.071, 0.0], [-5.485, -8.143, 0.0], [0.0, 0.0, 26.302]], "elements": ["B", "B", "B", "B", "B", "B", "Os", "Os", "Os", "Os", "Os", "Os", "B", "B", "B", "B", "B", "B", "B", "B", "B", "B", "B", "B", "Os", "Os", "Os", "Os", "Os", "Os", "B", "B", "B", "B", "B", "B", "B", "B", "B", "B", "B", "B", "Os", "Os", "Os", "Os", "Os", "Os", "B", "B", "B", "B", "B", "B", "B", "B", "B", "B", "B", "B", "Os", "Os", "Os", "Os", "Os", "Os", "B", "B", "B", "B", "B", "B", "Be", "Be", "Be", "Be", "Be", "Be", "Be", "Be", "Be", "Be", "Be", "Be", "Be", "Be", "Be", "Be", "Be", "Be", "Be", "Be", "Be", "Be", "Be", "Be", "Be", "Be", "Be", "Be", "Be", "Be", "Be", "Be", "Be", "Be", "Be", "Be", "Be", "Be", "Be", "Be", "Be", "Be", "Be", "Be", "Be", "Be", "Be", "Be", "Be", "Be", "Be", "Be", "Be", "Be", "Be", "Be", "Be", "Be", "Be", "Be"], "positions_angstrom": [[-7.196, -2.596, 5.5], [-7.196, -6.668, 5.5], [-7.196, 1.475, 5.5], [-4.453, -5.548, 5.5], [-4.453, 2.595, 5.5], [-4.453, -1.476, 5.5], [-8.029, -0.624, 5.966], [-8.029, -4.695, 5.966], [-2.544, -0.624, 5.966], [-5.286, -7.52, 5.967], [-5.286, 0.622, 5.967], [-5.286, -3.449, 5.967], [-6.059, -1.456, 6.246], [-6.059, -5.528, 6.246], [-6.059, 2.615, 6.246], [-8.802, -2.616, 6.247], [-3.316, 1.455, 6.247], [-3.316, -2.616, 6.247], [-5.69, -2.594, 7.864], [-5.69, -6.666, 7.864], [-5.69, 1.477, 7.864], [-8.433, -1.477, 7.864], [-8.433, -5.548, 7.864], [-2.948, -1.477, 7.864], [-6.463, -0.621, 8.377], [-6.463, -4.693, 8.377], [-0.978, -0.621, 8.377], [-9.205, -3.449, 8.376], [-3.72, 0.622, 8.376], [-3.72, -3.449, 8.376], [-4.494, -5.542, 8.829], [-4.494, 2.6, 8.829], [-4.494, -1.471, 8.829], [-7.237, -2.6, 8.829], [-7.237, -6.672, 8.829], [-1.752, -2.6, 8.829], [-9.667, -2.592, 10.316], [-4.181, 1.477, 10.312], [-4.182, -2.594, 10.317], [-6.922, -1.483, 10.317], [-6.924, -5.553, 10.314], [-1.438, -1.488, 10.316], [-4.96, -4.698, 10.809], [-4.963, 3.44, 10.792], [-4.961, -0.63, 10.81], [-7.702, -3.443, 10.804], [-2.224, 0.622, 10.786], [-7.705, 0.614, 10.8], [-8.474, -1.48, 11.289], [-8.465, -5.55, 11.271], [-2.982, -1.485, 11.273], [-5.724, -2.596, 11.286], [-5.731, -6.668, 11.274], [-5.718, 1.471, 11.273], [-8.11, -2.568, 12.804], [-2.64, 1.501, 12.785], [-2.645, -2.599, 12.788], [-5.389, -5.587, 12.808], [-5.362, 2.575, 12.793], [-5.379, -1.495, 12.814], [-3.411, -4.686, 13.269], [-8.889, -4.626, 13.204], [-3.402, -0.594, 13.218], [-6.159, -3.493, 13.223], [-6.193, -7.576, 13.184], [-6.14, 0.61, 13.251], [-6.89, -1.463, 13.836], [-6.959, -5.566, 13.809], [-1.445, -1.536, 13.727], [-9.692, -2.632, 13.77], [-4.145, 1.508, 13.805], [-4.185, -2.574, 13.765], [-8.323, -3.274, 15.361], [-9.951, -1.768, 15.48], [-10.38, -3.895, 15.214], [-10.938, -6.289, 15.318], [-11.946, -0.521, 15.443], [-12.18, -2.604, 15.403], [-12.729, -4.7, 15.33], [-12.978, -6.934, 15.309], [-13.389, -9.187, 15.46], [-14.188, -1.426, 15.364], [-14.607, -3.541, 15.44], [-14.851, -5.645, 15.427], [-15.284, -7.746, 15.333], [-16.783, -4.389, 15.459], [-17.163, -6.522, 15.413], [-8.772, -2.017, 17.226], [-10.609, -0.625, 17.184], [-10.966, -2.787, 17.194], [-11.362, -4.98, 17.154], [-12.506, 0.684, 17.19], [-12.876, -1.456, 17.211], [-13.19, -3.601, 17.153], [-13.533, -5.77, 17.183], [-13.92, -7.938, 17.182], [-9.214, -4.202, 17.186], [-15.07, -2.285, 17.223], [-15.441, -4.446, 17.186], [-15.789, -6.607, 17.204], [-11.751, -7.172, 17.204], [-17.622, -5.272, 17.27], [-8.293, -3.21, 19.005], [-10.122, -1.853, 19.005], [-10.487, -4.024, 19.005], [-10.853, -6.196, 19.005], [-11.95, -0.496, 19.005], [-12.316, -2.667, 19.005], [-12.681, -4.839, 19.005], [-13.047, -7.01, 19.005], [-13.413, -9.181, 19.005], [-14.144, -1.31, 19.005], [-14.51, -3.482, 19.005], [-14.875, -5.653, 19.005], [-15.241, -7.824, 19.005], [-16.704, -4.296, 19.005], [-17.069, -6.467, 19.005], [-8.781, -2.034, 20.79], [-10.609, -0.677, 20.79], [-10.975, -2.848, 20.79], [-11.34, -5.02, 20.79], [-12.438, 0.68, 20.79], [-12.803, -1.491, 20.79], [-13.169, -3.662, 20.79], [-13.534, -5.834, 20.79], [-13.9, -8.005, 20.79], [-9.146, -4.205, 20.79], [-14.997, -2.305, 20.79], [-15.363, -4.477, 20.79], [-15.728, -6.648, 20.79], [-11.706, -7.191, 20.79], [-17.557, -5.291, 20.79]]}, "run_times": ["search of a film's placings with PET-MAD (132 atoms): 105 s on 16 vCPUs (AMD EPYC).", "r²SCAN+rVV10 relaxation of a slab, 5 runs (60 to 132 atoms): 28 to 211 s each on 16 vCPUs (Intel Xeon)."]}